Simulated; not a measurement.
{"formula": "Pu3Zn22", "space_group": "I4_1/amd", "property": "Bader charges", "method": {"name": "r²SCAN, with Bader's analysis of the density", "program": "our DFT code", "known_error": "In our tests on over 100 crystals, our DFT code's and VASP's mean charges of an element differed by 0.01 e in the median, and by about 0.3 e at most, in perchlorates, where our DFT code's match a calculation with all the electrons."}, "notes": ["A Bader charge is not an oxidation state: in a salt it's usually smaller, and in an alloy it also counts how the atoms share the space.", "Our own script averages the atoms' charges, and gives any maximum of the density on a bond between two like atoms of a non-metal or metalloid to those atoms.", "Electrons between the atoms, as in an electride, count as an atom's unless the density has a maximum there.", "The values leave out spin–orbit coupling.", "The remaining notes are on the crystal's structure and ground state.", "A partly filled 5f shell has several states in r²SCAN, and a calculation can end in one that is up to 0.1 eV per atom above the lowest, with another gap and another ranking of the magnetic orders. In our tests, r²SCAN's volumes for metals with moments on plutonium ran from 6% too small to 10% too large.", "The ground state's moments on plutonium are the spins alone, without the orbital moments that spin–orbit coupling brings. The real moments on plutonium, and their order, may be quite different, and in many such metals they vanish.", "Spin–orbit coupling, which is left out, splits the 5f bands of plutonium, and DFT can miss strong correlation in them, so the real states at the Fermi level may be quite different.", "r²SCAN can give a metal moments that are too large, or that the real one lacks, and can choose the wrong order."], "structure": {"origin_choice": 2, "cell": {"a": 8.742, "c": 20.95}, "sites": [["Pu", "4a", 0, 0.75, 0.125], ["Pu", "8e", 0, 0.25, 0.2528], ["Zn", "8c", 0, 0, 0], ["Zn", "16h", 0, 0.0274, 0.3762], ["Zn", "16h", 0, 0.0973, 0.7381], ["Zn", "16h", 0, 0.1016, 0.1172], ["Zn", "32i", 0.2327, 0.008, 0.1889]], "relaxed_in": "r²SCAN", "starting_structure": "a measured one from the Crystallography Open Database"}, "values": {"mean_charges_e": {"Pu": 1.25, "Zn": -0.17}, "mean_basin_volumes_Å3": {"Pu": 22.1, "Zn": 15.2}}, "ground_state": {"method": "r²SCAN", "program": "our DFT code", "energy_above_hull_meV_per_atom": 0, "magnetic_order": "antiferromagnetic"}, "run_times": {"this_property": ["Our DFT code, r²SCAN single point with Bader charges (100 atoms, 64 k-points, spin-polarised): 17 min on 32 vCPUs (Intel Xeon)."]}}